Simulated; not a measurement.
{"formula": "BaRuO3", "space_group": "R-3m", "property": "the electronic and static permittivities, Born charges and optical vibrations at Γ", "method": {"name": "the dielectric response, starting from the crystal as relaxed in r²SCANh", "program": "our DFT code", "as_run": ["A magnet's response isn't set up here in r²SCANh, so the crystal was relaxed again in r²SCAN. Its cell is then 0.7% larger, and its gap on the k-mesh is 0.38 eV."], "in_general": "Perturbation theory gives the electronic permittivity and, except in most magnets, the Born charges. Where it can't take the ground state's functional, another stands in. Harmonic vibrations give the ions' part. Against measurements, r²SCAN's electronic permittivity was typically 5% off (HSE06's 2%), at worst 31% high or 66% low, and the top frequency 3%. Across 120 crystals, r²SCAN's static permittivity was typically 4% off below 20, and 21% above. Our DFT code gives the electrons' response and force constants. A repeat uses VASP. Our own scripts take slopes where runs give only forces or Berry phases, impose symmetry and sum rules, find the modes, and apply Gonze and Lee's formulas."}, "notes": ["A magnet's response isn't set up here in r²SCANh, so the crystal was relaxed again in r²SCAN. Its cell is then 0.7% larger, and its gap on the k-mesh is 0.38 eV."], "caution": "Some of these results are doubtful; see the notes after them.", "structure": {"cell": {"a": 5.748, "c": 21.592}, "sites": [["Ba", "3a", 0, 0, 0], ["Ba", "6c", 0, 0, 0.2189], ["Ru", "3b", 0, 0, 0.5], ["Ru", "6c", 0, 0, 0.3841], ["O", "9e", 0.5, 0, 0], ["O", "18h", 0.1556, 0.8444, 0.5606]], "relaxed_in": "r²SCANh", "starting_structure": "a calculated one from the Materials Project"}, "values": {"electronic_permittivity": null, "static_permittivity": null, "refractive_index": null, "birefringence": null, "lowest_optical_vibration_at_Γ_in_cm⁻¹": null, "highest_vibration_at_Γ_without_the_longitudinal_shift_in_cm⁻¹": null, "highest_vibration_at_Γ_with_the_longitudinal_shift_in_cm⁻¹": null}, "notes_on_the_results": {"notes": ["This tool's values are printed only as calculated, and are too unsure to count as results. The response to a field didn't converge with the k-points. Our DFT code puts the error of ε∞ at 3.1.", "Our DFT code calculated the vibrations at Γ and the Born charges in r²SCAN, from the forces and the Berry phases with atoms moved, for the relaxed crystal, in its magnetic order. Perturbation theory here doesn't take that functional with spin, so the electronic permittivity is PBEsol+U's, on the same structure. HSE06 gave no electronic permittivity. The electrons, or their response, did not reach self-consistency. So PBEsol stood in, with a U of 3.5 eV on Ru. In our tests PBEsol+U's value was 8 to 34% above HSE06's in seven magnets, so it doesn't compare well with another crystal's in HSE06.", "Electronic permittivity ε∞, with the ions held: 15.10 in the plane of a and b and 48.10 along c, with a mean of 26.10. Well below the gap and above the vibrations, the mean gives a refractive index of 5.109, and the birefringence is 3.049, with the higher index for a field along c.", "Born charges in e, as means over directions: Ba1 +3.12, Ba2 +2.93, Ru1 −0.50 (principal values −3.68, +1.09 and +1.09), Ru2 +10.02 (principal values +5.59, +5.59 and +18.87), O1 −7.91 (principal values −22.48, −1.64 and +0.40), O2 −0.80 (principal values −5.14, −1.08 and +3.83).", "The static permittivity is too unsure to count as a result. A polar vibration, at 24i cm⁻¹, is too near zero to tell whether the crystal would distort, since for such a vibration a real frequency under 38 cm⁻¹ can't be told from an imaginary one. From the electrons and the real vibrations alone, the static permittivity would be 29.1 in the plane of a and b and 801 along c, with a mean of 286.", "Optical vibrations at Γ, without the longitudinal shift, run from 24i to 647 cm⁻¹, and number 42. The lowest one's kinetic energy is 60% Ba and 40% O, and the highest one's 96% O. With the field that a long polar wave brings, the highest frequency in any direction is 877 cm⁻¹.", "By site, the lowest vibration's kinetic energy is 31% Ba1, 29% O1, 29% Ba2 and 10% O2.", "For comparison, the crystal was relaxed again and calculated wholly in PBEsol, with a U of 3.5 eV on Ru. Its volume there is 2.5% smaller. That gives a mean electronic permittivity of 17.70 and a static one of 53.6, with the lowest vibration at 39 cm⁻¹."], "on_the_method": {"caveats": ["This tool's values are printed only as calculated, and are too unsure to count as results.", "The static permittivity is too unsure to count as a result. A polar vibration, at 24i cm⁻¹, is too near zero to tell whether the crystal would distort, since for such a vibration a real frequency under 38 cm⁻¹ can't be told from an imaginary one.", "Our DFT code calculated the vibrations at Γ and the Born charges in r²SCAN, from the forces and the Berry phases with atoms moved, for the relaxed crystal, in its magnetic order. Perturbation theory here doesn't take that functional with spin, so the electronic permittivity is PBEsol+U's, on the same structure. HSE06 gave no electronic permittivity. The electrons, or their response, did not reach self-consistency. So PBEsol stood in, with a U of 3.5 eV on Ru. In our tests PBEsol+U's value was 8 to 34% above HSE06's in seven magnets, so it doesn't compare well with another crystal's in HSE06."]}}, "run_times": {"this_calculation": ["Our DFT code, r²SCAN single point, 3 runs (15 atoms, spin-polarised): from 24 s (4×4×4 k-mesh) to 59 s (196 k-points) on 4 vCPUs (Intel Xeon), summing to 2.4 min.", "Our DFT code, r²SCAN relaxation (15 atoms, 108 k-points, spin-polarised, 6 steps): 28 s on 16 vCPUs (Intel Xeon).", "Our DFT code, r²SCAN single point with band energies, 2 runs (15 atoms, 196 k-points, spin-polarised): 30 s (bands at 41 k-points) and 37 s (bands at 91 k-points) on 16 vCPUs (Intel Xeon).", "Our DFT code, r²SCAN finite-difference Γ-point phonons with their ground state, 2 runs (15 atoms, spin-polarised): 12 min (196 k-points) and 77 min (864 k-points) on 16 vCPUs.", "Our DFT code, r²SCAN single point with Berry-phase polarisation, 13 runs (15 atoms, 7×7×7 k-mesh, spin-polarised): 52 s to 3.8 min each on 16 vCPUs, summing to 30 min.", "Our DFT code, HSE06 single point (15 atoms, 49 k-points, spin-polarised): 65 s on 16 vCPUs (Intel Xeon).", "Our DFT code, HSE06 DFPT permittivity and Born charges with their ground state, stopped by an error, 2 runs (15 atoms, 49 k-points, spin-polarised): 2.3 to 3.3 min each on 32 vCPUs (AMD EPYC).", "Our DFT code, PBEsol+U single point, 7 runs (15 atoms, spin-polarised): from 8 s (25 k-points, light settings) to 48 s (196 k-points) on 4 vCPUs, summing to 2.4 min.", "Our DFT code, PBEsol+U single point (15 atoms, 240 k-points, spin-polarised): 17 s on 16 vCPUs (AMD EPYC).", "Our DFT code, PBEsol+U search for the lowest filling of the orbitals, 3 runs (15 atoms, spin-polarised, light settings): from 14 s to 1.8 min (both of those: 16 k-points) on 4 vCPUs (Intel Xeon), summing to 2.3 min.", "Our DFT code, PBEsol+U single point with band energies, 5 runs (15 atoms, spin-polarised): from 22 s (200 k-points, bands at 26 k-points) to 74 s (196 k-points, bands at 92 k-points) on 16 vCPUs, summing to 3.8 min.", "Our DFT code, PBEsol+U single point with band energies (15 atoms, 196 k-points, bands at 19 k-points, spin-polarised): 64 s on 4 vCPUs (Intel Xeon).", "Our DFT code, PBEsol+U DFPT permittivity and Born charges with their ground state, 2 runs (15 atoms, spin-polarised): 19 min (196 k-points, 1,008-point k-mesh for the field's response in a reduced basis) and 43 min (864 k-points, 1,568-point k-mesh for the field's response in a reduced basis) on 32 vCPUs (AMD EPYC).", "Our DFT code, PBEsol+U relaxation, 3 runs (15 atoms, spin-polarised): from 18 s (200 k-points, 2 steps) to 46 s (100 k-points, 6 steps) on 16 vCPUs, summing to 87 s.", "Our DFT code, PBEsol+U DFPT Γ-point phonons, permittivity and Born charges with their ground state (15 atoms, 200 k-points, 1,280-point k-mesh for the field's response in a reduced basis, spin-polarised): 19 min on 32 vCPUs (AMD EPYC).", "Together these used 81 vCPU-hours."]}}